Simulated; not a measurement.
{"material": "amorphous Hf₃₈Al₃₄Si₂₈ oxide", "family": "amorphous high-κ oxides", "design": {"base": "Al", "second": "Hf", "second_percent": 38, "third": "Si", "third_percent": 28, "fourth": null, "fourth_percent": 0, "nitrogen": 0}, "nominal_atomic_percent": {"Al": 12.01, "Hf": 13.43, "O": 64.66, "Si": 9.89}, "method": "One cell of this glass, which learned potentials quenched from the melt and DFT then relaxed. One cell's values scatter about the glass's. Springs kept the hot anions from pairing. So fast a quench leaves more disorder than a real glass has, and the composition may really crystallise or unmix. VASP then calculated the cells in r²SCAN+rVV10 at one k-point, without spin. A cell counts as relaxed if no force is over 0.15 eV/Å. A learned potential proposes how the ions follow a strain or a field, and directions in which it slides are pinned. That can leave one cell's modulus a fifth too high. The moduli are Voigt's averages, an upper bound. Neighbours are counted within 1.32 times the cation's usual distance to its three nearest anions, and their means are over the cations. The mean bond length averages each kind of bond's median. The formation energy is from the elements' crystals and molecules, whose runs had their own cutoff and k-meshes, with no correction. The electrons' responses are plain r²SCAN's. The spectrum is of independent electrons on a finer mesh, with the empty bands raised by HSE06's shift. Tauc's line is fitted where α is 30,000 to 200,000 per cm, and no gap is given where it ends well below the cells' lowest transitions. The index is at 633 nm, from ε∞ in a finite field, with that spectrum's dispersion.", "check_against_measurements": {"summary": "Against measurements on dense films and bulk glasses of oxides and oxynitrides, this method's mean error, and its root-mean-square error in a change, were: density 1% low and 5% (45 cases); Young's modulus 18% low and 21% (29 cases); index 1% high and 3% (34 cases); dielectric constant κ 3% low and 37% (76 cases); Tauc gap 13% low and 23% (31 cases, and 1 with no value). Over amorphous materials of all sorts, they were 1% high and 2% for 50 bond lengths, and 1% high and 13% for 53 coordination numbers. No formation energy or thermal conductivity was compared.", "properties": {"density": {"bar": "met", "least_change_taken_as_resolved": "12%"}, "Young's modulus": {"bar": "missed, with an error in a change of 21% (23% among films), against a bar of 11% and 64% for predicting no change", "least_change_taken_as_resolved": "26%"}, "refractive index": {"bar": "missed, with an error in a change of 4.1% among films, against a bar of 3.5% and 19% for predicting no change", "least_change_taken_as_resolved": "7%"}, "dielectric constant κ": {"bar": "missed, with an error in a change of 37% (45% among films), against a bar of 15% and 90% for predicting no change", "least_change_taken_as_resolved": "57%"}, "Tauc gap": {"bar": "missed, with an error in a change of 23%, against a bar of 9% and 39% for predicting no change", "least_change_taken_as_resolved": "26%"}, "mean bond length": {"bar": "missed, with an error in a change of 2.7% among films, against a bar of 2% and 22% for predicting no change", "least_change_taken_as_resolved": "4%"}, "mean coordination number": {"bar": "missed, with an error in a change of 13% (15% among films), against a bar of 10% and 69% for predicting no change", "least_change_taken_as_resolved": "17%"}}}, "atoms_in_the_cell": {"Al": 12, "Hf": 14, "O": 66, "Si": 10}, "density_g_per_cm3": 5.441, "youngs_modulus_gpa": 103.749, "mean_coordination": 5.028, "mean_bond_length_angstrom": 1.917, "formation_energy_ev_per_atom": -3.319, "static_dielectric_constant": 9.239, "refractive_index": 1.783, "tauc_gap_ev": 5.855, "bulk_modulus_gpa": 88.022, "shear_modulus_gpa": 39.795, "electronic_dielectric_constant": 3.114, "hse06_gap_between_levels_at_gamma_ev": 5.753, "failures": [], "structure_from_the_learned_potential": {"cubic_cell_side_angstrom": 10.856, "positions_angstrom": {"Al": [[6.062, 6.241, 5.539], [9.771, 0.574, 6.143], [4.516, 5.738, 7.619], [5.494, 0.203, 2.058], [9.847, 5.419, 8.976], [4.305, 8.249, 2.022], [7.272, 7.186, 8.5], [4.607, 6.581, 10.141], [5.693, 9.063, 4.393], [10.367, 3.459, 4.915], [8.423, 3.022, 7.346], [4.028, 4.408, 5.309]], "Hf": [[9.599, 9.513, 8.717], [1.824, 1.29, 4.358], [0.059, 2.403, 9.051], [0.52, 10.131, 1.904], [1.987, 7.953, 8.003], [6.419, 9.469, 10.276], [2.435, 8.974, 4.875], [3.044, 2.071, 0.999], [4.202, 10.567, 7.363], [10.569, 2.605, 2.011], [9.065, 7.923, 0.823], [8.668, 8.585, 5.543], [7.339, 3.753, 4.144], [8.65, 0.412, 0.587]], "O": [[4.253, 6.961, 0.869], [1.379, 7.42, 6.041], [1.055, 10.12, 3.909], [7.773, 6.626, 1.569], [5.685, 10.49, 5.824], [1.394, 1.266, 2.248], [0.21, 0.274, 9.091], [7.157, 3.611, 10.635], [10.041, 9.769, 0.303], [9.575, 3.784, 8.416], [7.96, 5.609, 9.067], [0.014, 8.004, 1.991], [8.076, 10.728, 9.589], [0.019, 1.632, 5.233], [1.013, 3.315, 3.696], [5.418, 10.355, 8.86], [0.409, 8.509, 9.02], [3.66, 4.218, 7.188], [5.831, 7.813, 2.999], [2.723, 0.018, 5.607], [4.034, 1.089, 2.42], [1.435, 2.675, 7.66], [9.736, 6.974, 5.496], [9.81, 0.578, 2.279], [9.948, 2.052, 0.112], [8.234, 8.33, 7.507], [4.733, 2.858, 0.403], [6.562, 3.517, 2.341], [7.664, 9.536, 1.107], [3.86, 1.6, 7.73], [5.882, 7.682, 9.565], [9.346, 1.515, 7.543], [8.415, 8.262, 3.485], [6.685, 1.24, 1.083], [7.253, 5.905, 4.105], [10.132, 9.789, 6.654], [1.544, 6.322, 0.623], [8.297, 10.801, 5.289], [8.292, 8.173, 9.838], [2.986, 2.68, 5.455], [2.16, 3.758, 1.539], [0.028, 6.248, 7.81], [5.803, 4.386, 5.304], [2.477, 8.19, 2.475], [3.486, 4.493, 3.667], [10.024, 6.313, 10.547], [1.812, 10.129, 0.394], [5.3, 5.096, 9.363], [6.404, 10.534, 3.506], [0.393, 4.812, 5.618], [6.632, 8.025, 5.431], [3.389, 8.756, 6.704], [0.588, 4.334, 9.865], [1.368, 5.919, 3.15], [6.874, 3.371, 8.023], [6.68, 1.999, 4.842], [8.754, 3.628, 5.754], [3.416, 6.706, 8.743], [4.075, 9.194, 3.831], [5.021, 9.672, 1.053], [4.237, 6.194, 5.811], [9.295, 3.161, 3.431], [6.228, 6.296, 7.314], [10.508, 4.528, 1.493], [2.07, 1.527, 10.134], [2.585, 9.967, 8.709]], "Si": [[6.799, 4.393, 9.25], [0.144, 6.273, 6.184], [2.049, 4.443, 3.032], [7.333, 7.136, 3.022], [1.386, 7.095, 2.037], [6.781, 0.454, 4.924], [1.672, 10.797, 9.786], [2.94, 2.745, 7.117], [6.254, 2.886, 0.913], [0.335, 5.288, 0.274]]}}, "structure_relaxed_by_dft": {"cubic_cell_side_angstrom": 10.827, "positions_angstrom": {"Al": [[6.048, 6.225, 5.52], [9.77, 0.563, 6.11], [4.498, 5.734, 7.595], [5.456, 0.217, 2.078], [9.831, 5.391, 8.954], [4.292, 8.24, 2.026], [7.253, 7.172, 8.483], [4.588, 6.564, 10.125], [5.681, 9.036, 4.386], [10.357, 3.435, 4.908], [8.384, 2.99, 7.321], [4.019, 4.392, 5.288]], "Hf": [[9.562, 9.493, 8.688], [1.861, 1.281, 4.328], [0.039, 2.387, 9.019], [0.526, 10.108, 1.901], [1.969, 7.927, 7.989], [6.402, 9.45, 10.26], [2.433, 8.947, 4.88], [3.012, 2.043, 0.988], [4.191, 10.541, 7.347], [10.546, 2.605, 2.004], [9.045, 7.908, 0.823], [8.659, 8.56, 5.52], [7.332, 3.75, 4.138], [8.623, 0.42, 0.606]], "O": [[4.24, 6.94, 0.888], [1.372, 7.397, 6.013], [1.062, 10.105, 3.903], [7.74, 6.605, 1.539], [5.675, 10.447, 5.816], [1.386, 1.256, 2.221], [0.198, 0.266, 9.053], [7.14, 3.588, 10.61], [10.017, 9.753, 0.317], [9.529, 3.767, 8.384], [7.941, 5.594, 9.048], [0.013, 7.977, 1.988], [8.052, 10.709, 9.574], [0.04, 1.626, 5.208], [1.024, 3.298, 3.675], [5.394, 10.339, 8.853], [0.398, 8.494, 9.011], [3.636, 4.221, 7.175], [5.817, 7.792, 2.989], [2.724, 0.018, 5.609], [3.99, 1.097, 2.464], [1.412, 2.663, 7.621], [9.696, 6.922, 5.488], [9.782, 0.592, 2.29], [9.922, 2.042, 0.106], [8.215, 8.303, 7.477], [4.706, 2.829, 0.404], [6.528, 3.512, 2.345], [7.641, 9.511, 1.118], [3.851, 1.603, 7.718], [5.859, 7.667, 9.545], [9.319, 1.488, 7.517], [8.408, 8.236, 3.46], [6.654, 1.233, 1.098], [7.248, 5.882, 4.089], [10.135, 9.748, 6.615], [1.548, 6.309, 0.608], [8.286, 10.766, 5.273], [8.258, 8.166, 9.81], [2.996, 2.679, 5.436], [2.136, 3.737, 1.511], [0.053, 6.229, 7.795], [5.794, 4.373, 5.306], [2.465, 8.198, 2.449], [3.495, 4.478, 3.637], [9.993, 6.311, 10.515], [1.82, 10.109, 0.388], [5.289, 5.087, 9.347], [6.388, 10.509, 3.499], [0.42, 4.783, 5.602], [6.627, 7.999, 5.41], [3.387, 8.719, 6.69], [0.555, 4.325, 9.831], [1.376, 5.908, 3.135], [6.843, 3.346, 8.003], [6.664, 1.999, 4.845], [8.744, 3.619, 5.744], [3.402, 6.694, 8.729], [4.064, 9.168, 3.823], [4.993, 9.665, 1.063], [4.221, 6.183, 5.783], [9.274, 3.167, 3.424], [6.21, 6.288, 7.296], [10.471, 4.534, 1.503], [2.045, 1.532, 10.086], [2.572, 9.935, 8.673]], "Si": [[6.783, 4.377, 9.224], [0.151, 6.243, 6.164], [2.053, 4.432, 3.011], [7.315, 7.11, 3.001], [1.391, 7.085, 2.022], [6.769, 0.453, 4.919], [1.659, 10.766, 9.744], [2.926, 2.745, 7.102], [6.228, 2.876, 0.917], [0.326, 5.282, 0.275]]}}, "run_times": ["melt and quench on the learned potential PET-MAD-S 1.6 (with VASP's single points, to correct its pressure), 6 runs (99 to 102 atoms): 6,050 to 8,520 s each on 4 vCPUs (AMD EPYC).", "r²SCAN+rVV10 relaxation in VASP, 6 runs (99 to 102 atoms): 312 to 884 s each on 16 vCPUs (AMD EPYC, Intel Xeon).", "r²SCAN response to a field in VASP, 4 runs (99 to 102 atoms): 658 to 1,421 s each on 16 vCPUs (AMD EPYC, Intel Xeon).", "r²SCAN+rVV10 force constants in VASP, 4 runs (99 to 102 atoms): 469 to 797 s each on 16 vCPUs (AMD EPYC, Intel Xeon).", "r²SCAN+rVV10 elastic constants in VASP, 6 runs (99 to 102 atoms): 694 to 1,452 s each on 16 vCPUs (AMD EPYC, Intel Xeon).", "HSE06 levels in VASP, 4 runs (99 to 102 atoms): 135 to 215 s each on 16 vCPUs (AMD EPYC, Intel Xeon).", "r²SCAN optical spectrum in VASP, 4 runs (99 to 102 atoms): 367 to 886 s each on 16 vCPUs (AMD EPYC, Intel Xeon)."]}